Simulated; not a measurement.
{"material": "P6/mmm MgB₂(0001) on I4/mcm Zr₂Ni(110)", "family": "joints between two conductors", "design": {"substrate": "Zr2Ni", "film": "MgB2", "fit": 1}, "method": "One abrupt interface between two stoichiometric slabs in vacuum, at 0 K, with the film strained to the substrate. Indices are on the axes of each space group's standard setting. Each crystal was relaxed beforehand in r²SCAN+rVV10 in VASP. The learned potential PET-MAD ranked its faces and endings, and with D3 chose the arrangement, and but for magnetic metals and some other magnets set the film's thinning and inner displacements and each slab's far face, which DFT holds as they are. r²SCAN+rVV10 in our DFT code (PAW, 480 eV, dipole correction) relaxed up to 6 Å on each side of the interface, and the same atoms of each slab alone, for up to three pairs of endings. The values are those of the pair with the highest work of separation less the cost of its two cuts, which is the potential's less what the bare slabs gain in DFT.", "check_against_measurements": {"summary": "The works were compared with published values for 30 pairs. The 6 pairs of solid elements, whose values rest on estimated surface energies, were 0.27 J/m² off (root mean square), but the 24 of a metal on a carbide, nitride or boride, mostly measured as liquid drops and then raised by 28% (the median by which the solid metals' calculated surface energies exceed their liquids' measured surface tensions), were 1.3 J/m² too high on average, and their differences hardly beat predicting none (1.15 against 1.26 J/m²). The work functions of 41 faces, nearly all of elements, were 0.31 eV off, and 0.11 eV too low on average. Works between other compounds, and the distance, are unchecked. About a fifth of the library was added after this comparison: most of its magnets, ordered alloys and semimetals, every crystal of over 24 atoms, and those with Pr, Nd or a noble gas.", "properties": {"work of separation": {"bar": "missed, with an error in a change of 1.18 J/m², against a bar of 0.45 and 1.44 for predicting no change", "least_change_taken_as_resolved": "1.45 J/m²"}, "contact potential": {"bar": "missed, with an error in a change of 0.41 eV, against a bar of 0.30 and 0.82 for predicting no change", "least_change_taken_as_resolved": "0.45 eV"}}}, "warnings": ["Nothing tests how far the two crystals would react in time, or whether this interface could be grown. Other faces, endings or oxygen contents can give very different values."], "substrate": {"formula": "Zr2Ni", "space_group": "I4/mcm", "lattice_lengths_A": [6.451, 6.451, 5.235], "face": "(110)", "cells_in_the_ending": 1, "outer_planes_before_relaxing": "Zr₂, Zr at 1.5 Å, Ni₂ at 2.3 Å", "on_the_relaxed_bare_face": "each element's outermost atom lies at a depth of 0.0 Å for Zr and 2.1 Å for Ni", "bare_work_function_eV": 3.49}, "film": {"formula": "MgB2", "space_group": "P6/mmm", "lattice_lengths_A": [3.068, 3.068, 3.491], "face": "(0001)", "cells_in_the_ending": 1, "outer_planes_before_relaxing": "B₂, Mg at 1.7 Å", "on_the_relaxed_bare_face": "each element's outermost atom lies at a depth of 0.0 Å for B and 1.7 Å for Mg", "note": "The lattice lengths are the unstrained crystal's, and the bare levels the strained film's.", "bare_work_function_eV": 6.0}, "fit": "3 cells of MgB₂(0001) on 1 of Zr₂Ni(110), with [01-10] along [001], in 23.9 Å² and 54 atoms; the film is strained by −0.9% and −1.5% in the plane and +0.3% along its normal", "values": {"work_of_separation_J_per_m2": 7.04, "shortest_distance_across_A": 2.46, "contact_potential_eV": 2.5}, "standard_errors": {}, "definitions": {"work_of_separation_J_per_m2": "The energy to part the interface into two relaxed slabs, with the film still strained.", "shortest_distance_across_A": "The shortest distance between an atom of the substrate and one of the film.", "contact_potential_eV": "The film's work function less the substrate's, on the bare faces that join."}, "search": ["the learned potential PET-MAD, with D3's dispersion, relaxed 32 placings of 4 pairs of endings, and has a work of separation of 7.55 J/m² for this one", "Zr₂Ni ends, before relaxing and in one cell of its face, in Zr₂, Zr at 1.5 Å, Ni₂ at 2.3 Å", "MgB₂ ends, before relaxing and in one cell of its face, in B₂, Mg at 1.7 Å"], "other_endings": [], "bonding": "shortest distance across 2.46 Å (B–Zr, the film's atom first); contacts within 1.17 times their covalent radii and 0.7 Å of both atoms' shortest: B–Zr 75.4 per nm² at 2.46–2.63 Å", "structure": {"cell_A": [[5.235, 0.0, 0.0], [2.618, 4.561, 0.0], [0.0, 0.0, 40.32]], "symbols": "Zr Ni Ni Zr Zr Zr Zr Ni Ni Zr Zr Zr Zr Ni Ni Zr Zr Zr Mg B B Mg B B Mg B B Mg B B Mg B B Mg B B Mg B B Mg B B Mg B B Mg B B Mg B B Mg B B", "substrate_atoms": 18, "positions_from_the_learned_potential_A": [[5.23, 2.28, 7.36], [1.31, 0.0, 8.0], [3.92, 0.0, 8.0], [2.62, 2.28, 8.83], [5.23, 3.77, 10.25], [5.23, 0.79, 10.25], [2.62, 2.28, 11.78], [3.93, 0.0, 12.58], [1.31, 0.0, 12.58], [5.24, 2.28, 13.36], [2.62, 3.77, 14.85], [2.62, 0.78, 14.85], [5.23, 2.28, 16.39], [1.32, 0.0, 17.05], [6.55, 4.55, 17.05], [2.62, 2.28, 18.88], [5.24, 3.79, 19.2], [5.24, 0.76, 19.2], [5.24, 0.76, 32.96], [6.98, 3.8, 31.29], [3.49, 0.76, 31.28], [5.23, 0.76, 29.54], [6.98, 3.8, 27.85], [3.49, 0.76, 27.85], [5.24, 0.76, 26.1], [6.98, 3.8, 24.38], [3.49, 0.76, 24.38], [5.24, 0.76, 22.68], [7.0, 3.78, 20.91], [3.48, 0.78, 20.91], [5.24, 3.8, 32.96], [4.36, 2.28, 31.29], [3.49, 3.8, 31.28], [5.23, 3.8, 29.54], [4.36, 2.28, 27.85], [3.49, 3.8, 27.85], [5.24, 3.8, 26.1], [4.36, 2.28, 24.38], [3.49, 3.8, 24.38], [5.24, 3.8, 22.68], [4.33, 2.28, 20.91], [3.48, 3.78, 20.91], [2.62, 2.28, 32.96], [1.75, 0.76, 31.29], [6.11, 2.28, 31.28], [2.62, 2.28, 29.54], [1.75, 0.76, 27.85], [6.11, 2.28, 27.85], [2.62, 2.28, 26.1], [1.75, 0.76, 24.38], [6.11, 2.28, 24.38], [2.62, 2.28, 22.68], [1.76, 0.78, 20.91], [6.14, 2.28, 20.91]], "relaxed_positions_A": [[5.23, 2.28, 7.36], [1.31, 0.0, 8.0], [3.92, 0.0, 8.0], [2.62, 2.28, 8.83], [5.23, 3.77, 10.25], [5.23, 0.79, 10.25], [2.62, 2.28, 11.78], [3.93, 0.0, 12.58], [1.31, 0.0, 12.58], [5.24, 2.28, 13.36], [2.61, 3.77, 14.82], [2.62, 0.79, 14.82], [5.24, 2.28, 16.37], [1.31, -0.0, 17.03], [6.55, 4.56, 17.04], [2.62, 2.28, 18.94], [5.24, 3.81, 19.2], [5.24, 0.75, 19.2], [5.24, 0.76, 33.13], [6.98, 3.8, 31.45], [3.49, 0.76, 31.45], [5.24, 0.76, 29.71], [6.98, 3.8, 28.01], [3.49, 0.76, 28.01], [5.24, 0.76, 26.26], [6.97, 3.81, 24.47], [3.5, 0.74, 24.47], [5.24, 0.76, 22.7], [6.99, 3.78, 20.92], [3.48, 0.77, 20.92], [5.24, 3.8, 33.13], [4.36, 2.28, 31.45], [3.49, 3.8, 31.45], [5.24, 3.8, 29.71], [4.36, 2.28, 28.01], [3.49, 3.8, 28.01], [5.24, 3.8, 26.26], [4.35, 2.3, 24.48], [3.5, 3.78, 24.47], [5.24, 3.8, 22.7], [4.34, 2.28, 20.91], [3.48, 3.78, 20.92], [2.62, 2.28, 33.13], [1.75, 0.76, 31.45], [6.11, 2.28, 31.45], [2.62, 2.28, 29.71], [1.75, 0.76, 28.01], [6.11, 2.28, 28.01], [2.62, 2.28, 26.26], [1.74, 0.78, 24.47], [6.12, 2.26, 24.48], [2.62, 2.28, 22.7], [1.76, 0.77, 20.92], [6.13, 2.28, 20.91]], "largest_force_eV_per_A": 0.049}, "run_times": ["structure search with the learned potential PET-MAD and D3 (54 atoms): 137 s on 16 vCPUs (Intel Xeon).", "r²SCAN+rVV10 relaxation of a slab in our DFT code, 3 runs (18 to 54 atoms): 24 to 126 s each on 16 vCPUs (AMD EPYC).", "r²SCAN+rVV10 single point of a slab in our DFT code, 3 runs (18 to 54 atoms): 36 to 100 s each on 16 vCPUs (AMD EPYC, Intel Xeon)."]}